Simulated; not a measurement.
{"formula": "BaLa2TiN4", "space_group": "Cmcm", "property": "elastic stiffness", "method": {"name": "r²SCAN, from the stresses under strains of about 1% with the atoms relaxed, at 0 K", "program": "dft", "known_error": "In our tests of r²SCAN on semiconductors and insulators without moments, the bulk modulus was typically 6% from the measured one (167 crystals), and the shear modulus 4%, mostly too high (57)."}, "notes": ["The constants are the independent ones, in Voigt's notation, with x along a and y in the plane of a and b.", "The first three moduli are a polycrystal's, as Hill's means of Reuss's and Voigt's bounds, and they give the sound speeds and the Debye temperature. The hydrostatic bulk modulus is a single crystal's, in the limit of zero pressure. The minimum conductivity is Cahill's estimate of what vibrations alone would carry in the same solid fully disordered, at high temperature, and isn't the crystal's.", "An elastically stable crystal can still have unstable vibrations.", "The remaining notes are on the crystal's structure and ground state.", "The gap in r²SCAN is typically 20 to 30% too narrow, by our tests."], "values": {"bulk_modulus_GPa": 105, "shear_modulus_GPa": 44.3, "young_modulus_GPa": 117, "poisson_ratio": 0.32, "elastically_stable": true, "elastic_constants_GPa": {"C11": 184, "C12": 60.5, "C13": 70.4, "C22": 177, "C23": 65.6, "C33": 196, "C44": 29.5, "C55": 59.1, "C66": 27.3}, "density_g_per_cm3": 5.89, "hydrostatic_bulk_modulus_GPa": 105, "bulk_modulus_bounds_GPa": [105, 106], "shear_modulus_bounds_GPa": [41.4, 47.2], "universal_anisotropy_index": 0.7, "bulk_over_shear_modulus": 2.38, "young_moduli_along_x_y_z_GPa": [150, 146, 157], "linear_compressibilities_along_x_y_z_per_TPa": [3.21, 3.53, 2.77], "longitudinal_sound_speed_km_per_s": 5.28, "transverse_sound_speed_km_per_s": 2.74, "mean_sound_speed_km_per_s": 3.07, "debye_temperature_K": 347, "minimum_lattice_thermal_conductivity_W_per_m_K": 0.86}, "structure": {"cell": {"a": 3.668, "b": 12.77, "c": 12.498}, "sites": [["Ba", "4c", 0, 0.1021, 0.25], ["La", "8f", 0, 0.3705, 0.0391], ["Ti", "4c", 0, 0.8266, 0.25], ["N", "4a", 0, 0, 0], ["N", "4c", 0, 0.3981, 0.25], ["N", "8f", 0, 0.2582, 0.6278]], "relaxed_in": "r²SCAN", "starting_structure": "a calculated one from the Alexandria database"}, "ground_state": {"method": "r²SCAN", "program": "dft", "energy_above_hull_meV_per_atom": 35, "magnetic_order": "none"}, "run_times": {"this_property": ["r²SCAN relaxation in a fixed cell for the elastic constants, 7 runs (16 atoms, 80 k-points): from 10 s (1 step) to 20 s (5 steps) on 16 vCPUs (AMD EPYC), summing to 1.8 min."]}}